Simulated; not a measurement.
{"formula": "BeTe", "space_group": "P6_3mc", "property": "point defect", "of": {"defect": "Mg on Be's site"}, "method": {"name": "r²SCAN supercell at one k-point, searched from several starting structures in PBEsol, corrected for its size, and set against HSE06's band edges", "program": "VASP 6.6.1, with our DFT code for the band edges and the permittivity, and pydefect 0.10.1 for the correction"}, "notes": ["Charges from +2 to −2 were calculated, in a supercell of 48 atoms whose images lie 10.3 Å apart. There, at one mean-value k-point, away from Γ, VASP relaxed 17 defect structures with PBEsol, and then, with r²SCAN, the best at each charge that the defect held. A relaxation stops, often at its first step in the second functional, once it is predicted to gain under 4 meV more in the first or 8 meV in the second, and that gain is counted. One that runs out of steps may have up to 50 meV left. The size correction (after Kumagai and Oba) uses a static permittivity of 7.9 to 8.3 by axis.", "An electron that might trap itself beside it wasn't sought. This Mg has its usual valence at a charge of 0, so at −2 the last electrons may be trapped on the host's atoms beside it. Only the nearest neighbours are listed, so longer bonds may be left out. HSE06 often makes so wide a gap too narrow, by a few tenths of an eV or, in the widest, by over 2 eV, so levels may lie further from one edge or both than is given, and one just inside the true gap may be missed. The edges' error also passes into the formation energies of charged states, and of those with a shallow or localised carrier.", "The remaining notes are on the crystal's structure and ground state.", "The gap in r²SCAN is typically 20 to 30% too narrow, by our tests.", "With spin–orbit coupling a gap in r²SCAN is usually too narrow, so it needn't be nearer the real one than the gap without."], "caution": "Some of these results are doubtful; see the notes after them.", "values": {"host_band_gap_eV": 2.92, "stable_charges": [0, -2], "transition_levels": [{"charges": "0/-2", "above_valence_band_eV": 2.79, "below_conduction_band_eV": 0.13}], "formation_energy_with_fermi_level_at_valence_band_top_eV": {"0": 0.64, "-1": 4.09, "-2": 6.22}, "formation_energy_with_fermi_level_in_mid_gap_eV": 0.64, "growth_for_these_energies": {"favours_the_defect": "most", "chemical_potentials_from_elements_at_0_K_eV": {"Mg": -1.21, "Be": 0.0}, "in_equilibrium_with": ["solid MgTe from the Materials Project"]}}, "structure": {"cell": {"a": 3.987, "c": 6.582}, "sites": [["Be", "2b", "1/3", "2/3", 0], ["Te", "2b", "1/3", "2/3", 0.3736]], "relaxed_in": "r²SCAN", "starting_structure": "a calculated one from the Materials Project"}, "ground_state": {"method": "r²SCAN", "program": "our DFT code", "energy_above_hull_meV_per_atom": 6, "magnetic_order": "none"}, "notes_on_the_results": {"notes": ["Aligned by the mean electrostatic potential, HSE06's valence-band top lies 0.28 eV below r²SCAN's, and its conduction-band bottom 0.07 eV above r²SCAN's, whose gap is 2.57 eV with the supercell's settings. These values leave out spin–orbit coupling, which narrows the ground state's gap by 0.29 eV. Unless it is said below, a deep level stays put while those edges move, so its depth changes by that edge's shift.", "The level (0/−2) takes more than one electron at once (negative U), and there the charge −1 lies 0.66 eV higher.", "At a charge of 0, it has 4 Te at 2.68 Å, where Be had 4 Te at 2.45 Å. At a charge of −2, it has 2 Be at 2.62 to 2.65 Å and 4 Te at 2.68 to 2.84 Å, where Be had 4 Te at 2.45 Å, and lies 0.4 Å off the site, and 2 Be atoms have moved 1.2 Å towards the defect's site.", "That near the conduction-band bottom, and at so high a charge, (0/−2) may not lie in the gap at all, given the error of the correction for the cell's size.", "The remaining notes are on the crystal's structure and ground state.", "The crystal lies 6 meV per atom above another structure of this formula, one from the Materials Project in space group F-43m."], "on_the_method": {"known_error": "This sort of defect wasn't checked systematically, but donors' levels deeper than 0.1 eV were 0.4 eV from measured ones on average, and anion vacancies' 0.6 eV; formation energies were 0.5 eV off for Schottky and Frenkel pairs, nearly all in halides, and a like calculation of neutral oxygen vacancies was 0.8 eV off."}}, "run_times": {"this_property": ["Our DFT code, r²SCAN single point (4 atoms, 144 k-points): 3 s on 4 vCPUs (AMD EPYC).", "Our DFT code, HSE06 single point (4 atoms, 144 k-points): 9 s on 16 vCPUs (AMD EPYC).", "Our DFT code, r²SCAN single point with band energies (4 atoms, 320 k-points, bands at 4 k-points): 8 s on 4 vCPUs (AMD EPYC).", "Our DFT code, r²SCAN DFPT Γ-point phonons, permittivity and Born charges with their ground state (4 atoms, 144 k-points, 600-point k-mesh for the density and further k-points of its own for the field's response): 31 s on 4 vCPUs (AMD EPYC).", "pydefect, finite-size charge corrections, 15 runs: 2 to 3 s each on 4 vCPUs (AMD EPYC), summing to 36 s.", "Its runs, timed or not, include those on the perfect crystal, and any on an element, but not those behind its hull of competing phases."]}}